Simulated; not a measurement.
{"formula": "Ti2ZnC", "space_group": "P6_3/mmc", "property": "relaxed structure and formation energy", "method": {"name": "r²SCAN", "program": "dft", "known_error": "On alloys and other crystals with few anions or none in our tests, it missed measured formation enthalpies by 0.05 eV per atom and volumes by 1.5% on average. Its competing phases and elements may have used one too. Put on one zero, their energies agreed within 0.13 meV per atom in nine of ten, but about one magnetic run in fifty ended in another state."}, "notes": ["A learned potential took the relaxation's first steps, and DFT finished it. No distortion of lower symmetry was looked for, except any that an order of spins or orbitals brings, so the crystal may be unstable against one.", "The hull is built from a list of measured and predicted phases of these elements, in the same method. Most of those were relaxed by a learned potential and then loosely by DFT, which in a few left the potential's cell as it was.", "In our tests the cohesive energies of 22 transition metals missed by 0.4 eV per atom on average, and a compound carries its elements' errors in proportion.", "The states at the Fermi level are averaged over about 0.1 eV.", "The formation energy is relative to ω-Ti (lower in r²SCAN than its usual form), hcp Zn and graphite."], "caution": "Some of these results are doubtful; see the notes after them.", "values": {"formation_energy_eV_per_atom": -0.618, "energy_above_hull_meV_per_atom": 62, "cohesive_energy_eV_per_atom": 5.23, "band_gap_eV": 0.0, "states_at_fermi_level_per_eV_per_atom": 0.51, "unenhanced_sommerfeld_coefficient_mJ_per_K2_per_mol_of_atoms": 1.21, "density_g_per_cm3": 5.25, "volume_Å3_per_atom": 13.69, "magnetic_order": "none", "dimensions_of_bonding": 3, "is_polar": false, "nearest_neighbours_Å": {"Ti–C": 2.1, "Ti–Zn": 2.86}, "neighbours": {"Ti": "3 C at 2.10 Å, 3 Zn at 2.86 Å and 9 Ti (3 at 2.90 and 6 at 3.04 Å)", "Zn": "6 Ti at 2.86 Å and 6 Zn at 3.04 Å [anticuboctahedron]", "C": "6 Ti at 2.10 Å [CTi₆ octahedron]"}, "lowest_mixture_of_other_formulas": [{"formula": "Ti3Zn3C", "space_group": "Fd-3m", "share_of_atoms": 0.583, "formation_energy_eV_per_atom": -0.521, "structure_is_from": "the Materials Project"}, {"formula": "Ti3C2", "space_group": "Fddd", "share_of_atoms": 0.417, "formation_energy_eV_per_atom": -0.903, "structure_is_from": "Alexandria"}], "energy_above_that_mixture_meV_per_atom": 62}, "structure": {"cell": {"a": 3.042, "c": 13.663}, "sites": [["Ti", "4f", "1/3", "2/3", 0.5846], ["Zn", "2c", "1/3", "2/3", 0.25], ["C", "2a", 0, 0, 0]], "relaxed_in": "r²SCAN", "before_relaxation": {"source": "a calculated one from the Open Quantum Materials Database", "space_group": "P6_3/mmc", "cell": {"a": 3.053, "c": 13.734}, "sites": [["Ti", "4f", "1/3", "2/3", 0.5842], ["Zn", "2c", "1/3", "2/3", 0.25], ["C", "2a", 0, 0, 0]]}}, "notes_on_the_results": {"notes": ["Through its 3 C, Ti shares edges with 3 Ti, and corners with 9 Ti (Ti–C–Ti 93 to 180°). That count leaves out Zn.", "Another structure of this formula, one from Alexandria in space group R-3m, lies 28 meV per atom below the crystal. That structure has a formation energy of −0.645 eV per atom and 13.6 Å³ per atom, and is listed with 4 atoms in its primitive cell. On its own mesh of k-points, that structure's gap is zero in r²SCAN.", "The relaxed crystal is itself among the listed phases, one built by analogy with a form of Ti₂CdC.", "No lower state came from starting with parallel spins."]}, "run_times": {"relaxation_and_ground_state": ["r²SCAN single point, 5 runs (8 atoms): from 8 s (432 k-points, light settings) to 14 s (1,024 k-points) on 4 vCPUs (AMD EPYC), summing to 57 s.", "r²SCAN relaxation (8 atoms, 432 k-points, 7 steps): 15 s on 4 vCPUs (AMD EPYC).", "r²SCAN single point with band energies (8 atoms, 507 k-points, bands at 174 k-points): 13 s on 4 vCPUs (AMD EPYC).", "Together these used 5.7 vCPU-minutes."]}}